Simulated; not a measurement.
{"property": "adsorption energy", "adsorbate": "SiCl4", "adsorbate_name": "silicon tetrachloride", "adsorbate_formula": "Cl4Si", "surface": "bare Al(111)", "series": ["Adsorption of the chlorosilanes on bare Al(111), changing the number of Cl", "Adsorption of the methylchlorosilanes on bare Al(111), changing the number of Cl", "Adsorption of the compounds SiX4 on bare Al(111), changing the ligands", "Adsorption of the compounds MCl4 on bare Al(111), changing the central atom M", "Adsorption of SiCl4 on the close-packed faces of bare metals, changing the metal"], "definition": "The energy of the slab with one adsorbate, less those of the relaxed clean slab and the free adsorbate, so that a negative one means binding. It has no zero-point, thermal or spin–orbit term.", "method": "Plane-wave PAW DFT, with a dipole correction and Gaussian smearing of 0.2 eV, extrapolated to none. r²SCAN+rVV10 relaxed the slabs at a cutoff of 570 eV with a shifted 2×2 mesh, and their energies are single points with a Γ-centred 3×3 mesh. rev-vdW-DF2 and vdW-DF2 each relaxed the lowest structure and its references again, with no search of its own (so a looser form may be lower in it) and with the slab scaled to its own lattice, at 510 eV (570 for vdW-DF2). The free adsorbate is in a box, at Γ with 0.01 eV of smearing. The DFT code's cutoffs are the middle of a smooth edge, and its single points have its search for lower electronic states. The slab's runs have no spin.", "slab": "The slab was cut from the bulk crystal, with 4 atomic layers. The lowest 2 are held at the bulk's places. Its cell has 64 Al, and one adsorbate on one side, which is 0.91 per nm².", "search": "The learned potential PET-MAD with D3 and another learned potential proposed poses from 208 starts and 48 further moves. DFT took a few steps in 11 trials, and went on to relax 3. The search was for the whole molecule, and didn't look for its reactions, whose products may lie much lower. Starts were put in contact, so a barrier may lie between the gas and a structure here.", "known_errors": "Against 16 measured energies of NH₃ and small organic molecules on Cu, Ag, Au and Pt, r²SCAN+rVV10 failed our check. It missed them by 0.22 eV on average (31% of their mean), always binding too strongly, and changes between like cases by 0.22 eV (42%). The other methods' errors in the energies were 11% in rev-vdW-DF2, 34% in vdW-DF2 and 55% in RPBE (4 cases). None of those adsorbates had Cl or Si. Against the RPA on its own structures, on Cu, Ru, Mo and TiN, r²SCAN+rVV10 bound molecules more strongly by 0.42 eV on average (44%, in 38 cases), and atoms and radicals by 0.45 eV (12%, in 17). rev-vdW-DF2 did so by 21% and 13%. In 70 random cases, two searches that were at least as thorough as this one differed by over 0.05 eV in five (by up to 1.2 eV, or about 50%), and in a sixth only one of them found a minimum with the molecule whole. So a lower structure is missed in a few per cent or more. In 25 cases, 1.3 to 2 times the area moved the energy by 0.02 eV on average (1%), and 0.19 at most. On ten metallic faces two more held layers moved CO's and O's energies by 0.06 eV on average (2%), and by 0.13 at most.", "doubts": ["Some of these results are doubtful; see the notes after them."], "adsorption_energy_eV": {"r²SCAN+rVV10": -0.36, "rev-vdW-DF2": -0.38, "vdW-DF2": -0.38}, "agreement": "The 3 functionals agree on the sign. They span 0.02 eV, or 6% of r²SCAN+rVV10's value.", "lower_product_from_another_start": {"about": "So in r²SCAN+rVV10 the whole adsorbate is at best metastable. The barrier to this wasn't calculated and may be high, and other products may lie lower.", "binding": "It is split into Cl3Si (bonded to the surface's Al) and Cl (bonded to the surface's Al). Within the adsorbate 1 Si–Cl bond opened.", "energy_from_the_same_zero_eV": {"r²SCAN+rVV10": -1.0, "rev-vdW-DF2": -1.24, "vdW-DF2": -1.28}}, "in_r²SCAN+rVV10": {"geometry": {"about": "A bond here is a distance within 0.4 Å of the sum of two covalent radii, or 0.3 Å with H.", "binding": "No atom of it is within bonding distance of the surface, and it has no ordinary hydrogen bond.", "pair_that_comes_nearest_to_a_bond_ang": {"adsorbate Cl to surface Al": 3.72}, "height_of_its_lowest_Cl_over_the_outermost_Al_ang": 3.68, "its_most_changed_bonds_free_and_adsorbed_ang": {"Si–Cl": [[2.022, 2.025], [2.022, 2.025], [2.022, 2.025], [2.022, 2.021]]}, "largest_move_in_the_slab_but_for_H_ang": {"Al": 0.04}, "shortest_distance_to_its_periodic_images_ang": 7.98}, "parts_of_the_energy_eV": {"straining_the_slab": 0.0, "straining_the_adsorbate": 0.0, "joining_the_two_in_those_shapes": -0.36}, "rVV10's_term_within_the_whole_eV": -0.25, "bader_charges_e": {"warning": "Some basins in these runs were ill defined or lay off the nuclei, so these charges are less sure than usual.", "net_on_the_adsorbate's_atoms": -0.06}, "dipole_of_the_free_adsorbate_debye": 0.0, "work_function_clean_and_covered_eV": [4.17, 4.01], "vibrations": {"about": "Harmonic and unscaled. The slab is fixed. Modes against the surface are rough, and those under 100 cm⁻¹ aren't listed.", "free_per_cm": [614, 611, 611, 416, 218, 218, 218, 145, 145], "adsorbed_per_cm": [615, 599, 599, 412, 216, 216, 214, 145, 145], "change_of_zero_point_energy_on_adsorption_eV": 0.0}, "structure": {"about": "In Å, from the slab's nearest atom, with z along the outward normal.", "cell_ang": [[11.281, 0.0, 0.0], [-5.641, 9.77, 0.0], [0.0, 0.0, 28.0]], "adsorbate": ["Si 0.02 -1.63 4.39", "Cl -1.63 -2.59 3.71", "Cl 1.68 -2.59 3.72", "Cl 0.03 0.27 3.71", "Cl 0.02 -1.63 6.41"], "nearest_atoms_of_the_slab": ["Al 0.00 0.00 0.00", "Al -1.41 -2.44 0.00", "Al 1.41 -2.44 0.00", "Al 4.23 -2.44 0.04", "Al 2.82 -4.88 0.04", "Al 1.41 2.44 0.03", "Al -1.41 2.44 0.04", "Al -4.23 -2.44 0.04", "Al -2.82 -4.88 0.03", "Al 2.82 0.00 0.03"]}}, "as_the_other_functionals_relaxed_it": {"rev-vdW-DF2": {"lattice_longer_by_percent": 1.3, "distance_from_its_Cl_to_Al_ang": 3.67}, "vdW-DF2": {"lattice_longer_by_percent": 2.6, "distance_from_its_Cl_to_Al_ang": 3.88}}, "orbital_levels_from_the_vacuum_eV": {"about": "An empty level within 1.2 eV of the vacuum is left out.", "r²SCAN+rVV10": {"free_adsorbate": {"highest_filled": -8.47, "lowest_empty": -1.39}}}, "notes_on_the_results": {"doubts": ["In vdW-DF2 the lower product moved an atom of the slab by 1.0 Å, against 0.3 in r²SCAN+rVV10, and opened 3 bonds in all, against 1, so that value may be for another structure."]}, "runs_below": "They are those on the slab with its adsorbate, and any that ran out of memory. The references' had like inputs, and are left out with their warnings. The first steps were stopped after six on purpose, which the DFT code can call a failure.", "run_times": ["relaxations with a learned potential, and not DFT (69 atoms): 19 s on one shared H100.", "search for poses with the learned potential PET-MAD-S 1.6.0 and D3 (69 atoms): 864 s on 16 vCPUs (AMD EPYC).", "r²SCAN+rVV10 first steps from several poses in the DFT code, 4 runs (69 atoms): 82 to 357 s each on 8 vCPUs (AMD EPYC, Intel Xeon).", "r²SCAN+rVV10 relaxation, 2 runs (69 atoms): 56 to 149 s each on 8 vCPUs (AMD EPYC).", "r²SCAN+rVV10 forces at displaced structures, for vibrations, in the DFT code, 2 runs (69 atoms): 755 to 1,424 s each on 8 vCPUs (AMD EPYC).", "r²SCAN+rVV10 single point, 2 runs (69 atoms): 87 to 127 s each on 8 vCPUs (AMD EPYC, Intel Xeon).", "rev-vdW-DF2 relaxation, 2 runs (69 atoms): 72 to 128 s each on 8 vCPUs (AMD EPYC).", "rev-vdW-DF2 single point, 2 runs (69 atoms): 32 to 44 s each on 8 vCPUs (AMD EPYC, Intel Xeon).", "vdW-DF2 relaxation, 2 runs (69 atoms): 260 to 376 s each on 8 vCPUs (AMD EPYC).", "vdW-DF2 single point, 2 runs (69 atoms): 39 to 52 s each on 8 vCPUs (AMD EPYC)."]}